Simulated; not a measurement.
{"formula": "Ba4ZrN4", "space_group": "P-1", "property": "lattice thermal conductivity", "of": {"temperature_K": 300}, "method": {"name": "the phonons' Boltzmann equation with three-phonon, four-phonon and isotope scattering, and wave-like tunnelling between branches, on forces from r²SCAN", "program": "The DFT code, phono3py 4.13 and FourPhonon 1.3, with our own scripts for the force constants", "known_error": "In our test of r²SCAN near 300 K on 7 crystals with such strongly damped phonons, it was typically a factor of 1.4 from the measured value, and mostly too low."}, "notes": ["The crystal is taken as perfectly ordered, and any mixing of its elements on one kind of site, as in a solid solution, would usually lower the conductivity, and greatly if their masses differ widely.", "The conductivity is a mean over directions, for the perfect lattice as it is at 0 K, whether or not that survives to this temperature.", "The force constants were fitted to the forces in 142 randomly displaced supercells, with Born charges found by perturbation theory with r²SCAN.", "The strongest bonds set the cubic forces' share, which says little of a loosely held atom.", "The carriers' medians are weighted by the heat that each mode carries, and that of the free path needn't be the product of the other two. These medians follow whichever modes still carry the heat, so more scattering can raise them.", "Branches are counted from the lowest at each wavevector.", "The phonons' mesh has 405 wavevectors, and a listed mode's share of the heat is that of all its equivalent wavevectors together. The modes nearest Γ also stand for the longer waves that the mesh misses, so their shares, and those of the lowest frequencies, depend on the mesh. The four-phonon rates are sampled at random, so the lifetime and share of a mode that is scattered mostly that way can be far off.", "Tunnelling between branches is in the conductivity, and is left out of the shares of the heat and of the medians.", "An element's sites are numbered in the order in which the structure lists them.", "Wavevectors q are in the reciprocal axes of the conventional cell.", "The remaining notes are on the crystal's structure and ground state.", "The gap in r²SCAN is typically 20 to 30% too narrow, by our tests."], "caution": "Some of these results are doubtful; see the notes after them.", "structure": {"cell": {"a": 6.857, "b": 6.87, "c": 9.99, "alpha": 71.71, "beta": 78.7, "gamma": 65.79}, "sites": [["Ba", "2i", 0.2152, 0.4766, 0.118], ["Ba", "2i", 0.2367, 0.9204, 0.3378], ["Ba", "2i", 0.2453, 0.2618, 0.5351], ["Ba", "2i", 0.2824, 0.008, 0.9368], ["Zr", "2i", 0.2801, 0.6578, 0.7419], ["N", "2i", 0.0366, 0.8265, 0.8725], ["N", "2i", 0.1114, 0.6786, 0.5785], ["N", "2i", 0.4486, 0.3462, 0.8746], ["N", "2i", 0.487, 0.832, 0.6858]], "relaxed_in": "r²SCAN", "starting_structure": "a calculated one from the Materials Project"}, "values": {"conductivity_W_per_m_K": 1.0, "conductivity_by_axis_W_per_m_K": {"a": 1.1, "b": 0.95, "c": 1.1}, "principal_conductivities_W_per_m_K": [0.94, 0.96, 1.2], "isotopically_pure_conductivity_W_per_m_K": 1.0, "conductivity_in_100_nm_grains_W_per_m_K": 0.95, "conductivity_by_axis_within_one_100_nm_grain_W_per_m_K": {"a": 1.0, "b": 0.87, "c": 0.95}, "frequency_below_which_heat_is_carried_in_100_nm_grains_cm-1": {"50%": 43, "90%": 338}, "percent_of_heat_by_the_lowest_three_branches_in_100_nm_grains": 51, "lattice_thermal_diffusivity_mm2_per_s": 0.64, "isochoric_heat_capacity_MJ_per_m3_K": 1.63, "heat_carriers": {"median_free_path_nm": 5.8, "median_speed_km_per_s": 1.9, "median_lifetime_ps": 3.5, "percent_of_heat_capacity_that_carries_half_the_heat": 1.1}, "frequency_below_which_heat_is_carried_cm-1": {"50%": 33, "90%": 319}, "percent_of_heat_by_frequency_cm-1": {"0 to 50": 60, "50 to 100": 14, "100 to 150": 6, "150 to 200": 3, "200 to 250": 3, "250 to 300": 3, "300 to 350": 4, "350 to 400": 2, "400 to 450": 0, "450 to 500": 2, "over 500": 3}, "percent_of_heat_by_branch": {"1": 20, "2": 25, "3": 14, "4": 2, "5": 1, "6": 1, "7 to 54": 38}, "modes_that_carry_the_most_heat": [{"branch": 3, "at": "q = (0, 0, 1/5)", "equivalent_wavevectors": 2, "frequency_cm-1": 28, "speed_km_per_s": 3.9, "lifetime_ps": 12, "percent_of_heat": 2.8}, {"branch": 1, "at": "q = (0, 1/9, 0)", "equivalent_wavevectors": 2, "frequency_cm-1": 12, "speed_km_per_s": 2.2, "lifetime_ps": 32, "percent_of_heat": 2.0}, {"branch": 3, "at": "q = (0, 1/9, 0)", "equivalent_wavevectors": 2, "frequency_cm-1": 23, "speed_km_per_s": 3.5, "lifetime_ps": 12, "percent_of_heat": 1.9}, {"branch": 2, "at": "q = (1/9, 0, 0)", "equivalent_wavevectors": 2, "frequency_cm-1": 11, "speed_km_per_s": 2.0, "lifetime_ps": 37, "percent_of_heat": 1.9}, {"branch": 2, "at": "q = (0, 1/9, 0)", "equivalent_wavevectors": 2, "frequency_cm-1": 13, "speed_km_per_s": 2.3, "lifetime_ps": 28, "percent_of_heat": 1.9}, {"branch": 1, "at": "q = (1/9, 1/9, 0)", "equivalent_wavevectors": 2, "frequency_cm-1": 13, "speed_km_per_s": 2.1, "lifetime_ps": 30, "percent_of_heat": 1.8}, {"branch": 1, "at": "q = (0, 0, 1/5)", "equivalent_wavevectors": 2, "frequency_cm-1": 12, "speed_km_per_s": 2.3, "lifetime_ps": 21, "percent_of_heat": 1.7}, {"branch": 2, "at": "q = (1/9, 1/9, 0)", "equivalent_wavevectors": 2, "frequency_cm-1": 15, "speed_km_per_s": 2.2, "lifetime_ps": 25, "percent_of_heat": 1.6}], "heat_capacity_weighted_anharmonic_linewidth_percent_of_frequency": 6.7, "cubic_forces_at_classical_thermal_displacements_percent_of_harmonic": 16, "four_phonon_percent_of_heat_carrying_phonons_scattering": 21, "tunnelling_percent_of_conductivity": 38}, "ground_state": {"method": "r²SCAN", "program": "dft", "energy_above_hull_meV_per_atom": 20, "magnetic_order": "none"}, "notes_on_the_results": {"notes": ["The direction of the lowest principal value lies 28° from b.", "The conductivity would be 19% higher without four-phonon scattering, and unchanged in the relaxation-time approximation.", "Our own correction for the longest sound waves, which phono3py's mesh samples poorly, gives 9% of the conductivity.", "The grains' walls are taken to scatter every phonon. The conductivity in grains includes 0.40 W/(m K) of tunnelling, which was calculated again with the walls' scattering added to the modes' widths. The values by axis within one grain include tunnelling.", "Tunnelling isn't calculated again for the mean values without four-phonon scattering and with one isotope of each element, but is held at 0.40 W/(m K).", "By the fitted force constants, the lowest optical mode at Γ is 44 cm⁻¹, with 87% of its kinetic energy on Ba (57% on Ba1 and 19% on Ba4); and the lowest mode of the waves that double the cell, at q = (0, 0, 1/2), is 27 cm⁻¹, with 83% of its kinetic energy on Ba (41% on Ba1 and 32% on Ba4). Under 40 cm⁻¹ the fit can be off by tens of cm⁻¹, and can hide a weak instability. A mode can be low because its atoms are heavy, so these shares needn't show which atom is held most loosely.", "At 300 K its phonons are strongly damped. Heat then also shifts their frequencies, which is left out, and can change the value by a third or more.", "A separate calculation of its harmonic spectrum, by frozen waves, found no imaginary mode at its own wavevectors."]}, "run_times": {"this_property": ["Drawing of randomly displaced supercells: 2 s on 4 vCPUs (AMD EPYC).", "r²SCAN single point, 146 runs: from 8 s (54 atoms, 6 k-points) to 69 s (90 atoms, 12 k-points) on 16 vCPUs, summing to 63 min.", "r²SCAN DFPT permittivity and Born charges with their ground state (18 atoms, 60 k-points, further k-points of its own for the field's response): 4.6 min on 16 vCPUs (AMD EPYC).", "phono3py and FourPhonon, phonon Boltzmann transport with three-phonon scattering and randomly sampled four-phonon processes, after a fit of force constants to given forces (18 atoms, 405 three-phonon q-points): 17 min on 16 vCPUs (AMD EPYC).", "Together these used 22 vCPU-hours."]}}